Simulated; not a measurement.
{"formula": "Ca2Ti3O8", "space_group": "C2/m", "property": "point defect", "of": {"defect": "interstitial Ti"}, "method": {"name": "r²SCAN supercell at one k-point, searched from several starting structures in PBEsol, relaxed in VASP, given its energies by single points in our DFT code, corrected for its size, and set against HSE06's band edges", "program": "VASP 6.6.1 for the supercells' structures, with our DFT code for their energies, our DFT code for the band edges and the permittivity, and pydefect 0.10.1 for the correction", "known_error": "This sort of defect wasn't checked systematically, but donors' levels deeper than 0.1 eV were 0.4 eV from measured ones on average, and anion vacancies' 0.6 eV; formation energies were 0.5 eV off for Schottky and Frenkel pairs, nearly all in halides, and a like calculation of neutral oxygen vacancies was 0.8 eV off. All those tests but the oxygen vacancies' had VASP's energies for the supercells, and not our DFT code's. The cells weren't relaxed again in our DFT code, which would usually change the energies only slightly. A capture's relaxation and emission peak are more sensitive to that."}, "notes": ["Charges from +4 to +2 were calculated, in a supercell of 78 atoms whose images lie 10.1 Å apart. There, at one mean-value k-point, away from Γ, VASP relaxed nine defect structures with PBEsol, and then, with r²SCAN, the best at each charge that the defect held. A relaxation stops, often at its first step in the second functional, once it is predicted to gain under 4 meV more in the first or 8 meV in the second, and that gain is counted. One that runs out of steps may have up to 50 meV left. The size correction (after Kumagai and Oba) uses a static permittivity of 11 to 65 by axis.", "Where Ti has a partly filled d or f shell, its levels are less sure, since r²SCAN misplaces such a shell.", "Each charge's spin was chosen at a k-point that splits degenerate levels, and in PBEsol unless another came close there, so a higher one may be the true one. Only its likeliest places were calculated, so a lower one may have been missed. Only the nearest neighbours are listed, so longer bonds may be left out. In such a compound of Ti, HSE06's gap may be too wide as well as too narrow, and the levels' depths err with it. The edges' error also passes into the formation energies of charged states, and of those with a shallow or localised carrier.", "The remaining notes are on the crystal's structure and ground state.", "In a wide-gap oxide of Ti, V, Nb, Ta, Mo or W, the gap in r²SCAN is typically 0 to 15% below the measured edge of absorption, by our tests."], "caution": "Some of these results are doubtful; see the notes after them.", "values": {"host_band_gap_eV": 4.42, "stable_charges": [4, 3, 2], "further_charges_may_be_stable": true, "transition_levels": [{"charges": "+4/+3", "above_valence_band_eV": 3.5, "below_conduction_band_eV": 0.92, "kind": "electron localised at the defect"}, {"charges": "+3/+2", "above_valence_band_eV": null, "below_conduction_band_eV": null}], "formation_energy_with_fermi_level_at_valence_band_top_eV": {"+4": -12.88, "+3": -9.38, "+2": null}, "formation_energy_with_fermi_level_in_mid_gap_eV": -4.05, "growth_for_these_energies": {"favours_the_defect": "most", "chemical_potentials_from_elements_at_0_K_eV": {"Ti": -1.58}, "in_equilibrium_with": ["the phases into which the crystal would decompose, in its place", "solid CaTi₂O₅ (structure by analogy)", "solid CaTiO₃ from the Materials Project", "solid Ti₄O₇ from the Materials Project"]}, "opposite_growth": {"chemical_potentials_from_elements_at_0_K_eV": {"Ti": -7.83}, "in_equilibrium_with": ["the phases into which the crystal would decompose, in its place", "O₂ gas at 1000 K and 1 bar", "solid CaTi₂O₅ (structure by analogy)", "solid CaTiO₃ from the Materials Project"], "adds_to_formation_energy_eV": 6.25}, "unpaired_electrons": {"+4": 0, "+3": 1}, "capture_of_a_carrier": {"charge_before": 3, "captures": "hole", "zero_phonon_line_eV": 3.5, "relaxation_energy_eV": 0.97, "mean_phonon_energy_meV": 73, "huang_rhys_factor": 13.2, "classical_barrier_to_nonradiative_capture_eV": 1.66, "emission_peak_if_radiative_eV": 2.53, "emission_width_at_300_K_eV": 0.66}}, "structure": {"cell": {"a": 11.134, "b": 6.07, "c": 5.05, "beta": 110.51}, "sites": [["Ca", "4i", 0.2747, 0, 0.8382], ["Ti", "2a", 0, 0, 0], ["Ti", "4h", 0, 0.2662, 0.5], ["O", "4i", 0.0994, 0, 0.4054], ["O", "4i", 0.3965, 0, 0.548], ["O", "8j", 0.1037, 0.2201, 0.8933]], "relaxed_in": "r²SCAN", "starting_structure": "a calculated one from the Materials Project"}, "ground_state": {"method": "r²SCAN", "program": "our DFT code", "energy_above_hull_meV_per_atom": 9, "magnetic_order": "none"}, "notes_on_the_results": {"notes": ["Aligned by the mean electrostatic potential, HSE06's valence-band top lies 0.67 eV below r²SCAN's, and its conduction-band bottom 0.53 eV above r²SCAN's, whose gap is 3.22 eV with the supercell's settings. Unless it is said below, a deep level stays put while those edges move, so its depth changes by that edge's shift.", "The formation energies and levels are from single points in our DFT code with r²SCAN, at the same k-point, on the structures that VASP relaxed: the perfect cell's and the defect's at charges of +4, +3 and +2, and also as the trapped electron distorts it. The elements' energies are our DFT code's too, as the chemical potentials are. The structures, the spins, the orbitals that decide which states count, the band masses and the relaxation that follows a capture are VASP's. So are r²SCAN's own gap and band edges above, and the energy by which the perfect crystal traps a carrier, which therefore compares only roughly with the energies here.", "At the level (+4/+3) the electron is localised on a single Ti (one with 6 O neighbours). Its energy is taken from the orbital that it fills, in the distorted cell with that orbital empty, since r²SCAN would spread it out, and moves with the conduction-band bottom from r²SCAN to HSE06. The level (+3/+2) isn't given: a further electron may well be held like the one before it, but this method can't show how deeply. It isn't known whether the defect can turn negative.", "At a charge of +4, it has 6 O at 1.88 to 2.10 Å, and one Ca atom has moved 1.5 Å away from it. At a charge of +3 the defect has the localised electron. 76% of its orbital is on one Ti. The Ti's 6 bonds to O, of 1.88 to 2.10 Å, lengthen by between 0.03 and 0.12 Å.", "At a charge of +2 it or the atoms near it can rearrange, but the best such structure that was found misses being stable by 0.40 eV where it comes nearest: it has 6 O at 2.01 to 2.20 Å, and one Ca atom has moved 1.6 Å away from it.", "These energies put the crystal 9 meV per atom above its competing phases of other formulas, which is within the functional's error, so it is taken as level with them, which narrows the chemical potentials' range or fixes them. From its element at 0 K, whatever else that would form, it costs 1.58 eV less.", "At a charge of +3 the defect can capture a hole from the valence-band top, which frees 3.50 eV. The atoms then move, by 1.5 amu^½ Å in mass-weighted distance, and give 0.97 eV to phonons, so the emission peaks at 2.53 eV. Of that relaxation, 0.43 eV is the correction for the cell's size, mostly for the ions' polarisation beyond it. The motion and its forces are only those within the cell. By the forces that set off that motion, the phonons' mean energy is 73 meV, and so the Huang–Rhys factor is 13. That makes the band 0.63 eV wide at half its height in the cold, and 0.66 eV at 300 K. The two states' parabolas cross 1.7 eV up, which is the classical barrier to capture without light. Any error in HSE06's gap passes into these energies. Stiff modes rule the phonons' mean energy, so the Huang–Rhys factor is a lower bound. This isn't the light of a transition within Ti's own d or f shells, which wasn't calculated. The hole is taken from its band's edge, though by this method it first traps itself in this crystal, by 0.71 eV, which would lower the zero-phonon line by as much. In our tests in GaN, this method's emission peaks were 0.15 to 0.9 eV too low.", "These further numbers aren't settled. By r²SCAN's own states, at +4, +3 and +2, without the trapped one, (+3/+2) lies 0.29 eV below the conduction-band bottom.", "By this method an electron also traps itself in the perfect crystal, by 0.53 eV, so no more than the rest of its depth binds it to the defect. Whether a charge more negative than +2 is stable isn't known, since that turns on an energy that this method can't give.", "These numbers aren't settled, and are only for information. With the Fermi level at the valence-band top, the formation energy came out at −5.18 eV or less at a charge of +2, −0.87 eV or less at +1 and 3.52 eV or less at 0. A bound isn't a run's energy, but that of the next charge with a weakly bound carrier added.", "O₂ is taken as no richer than at 1000 K and 1 bar, and all else is at 0 K. With the Fermi level less than 3.22 eV above the valence-band top its energy is below zero, so it would form until it had pushed the Fermi level back."]}, "run_times": {"this_property": ["Our DFT code, r²SCAN single point, 6 runs: from 7 s (13 atoms, 60 k-points) to 86 s (79 atoms, 1 k-point, spin-polarised, charged cell) on 4 vCPUs (Intel Xeon), summing to 4.2 min.", "Our DFT code, HSE06 single point with band energies (13 atoms, 32 k-points, bands at 7 k-points): 51 s on 16 vCPUs (AMD EPYC).", "Our DFT code, r²SCAN single point with band energies, 2 runs (13 atoms, 135 k-points): 11 s (bands at 4 k-points) and 24 s (bands at 16 k-points) on 4 vCPUs.", "Our DFT code, r²SCAN DFPT Γ-point phonons, permittivity and Born charges with their ground state (13 atoms, 60 k-points, further k-points of its own for the field's response): 38 s on 4 vCPUs (AMD EPYC 9R45).", "pydefect, finite-size charge corrections, 21 runs: 2 to 8 s each on 4 vCPUs (AMD EPYC), summing to 70 s.", "Its runs, timed or not, include those on the perfect crystal, and any on an element, but not those behind its hull of competing phases."]}}